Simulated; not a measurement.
{"formula": "LaRuP", "space_group": "P2_13", "property": "Mössbauer parameters", "of": {"nucleus": "99Ru"}, "method": {"name": "r²SCAN", "program": "dft", "known_error": "In our tests its isomer shifts missed 11 measured ones by 0.06 mm/s on average, of a range of 1.9."}, "notes": ["The parameters are for atoms at rest. Velocities are for the γ ray of 89.4 keV. The coupling is eQVzz, for the excited level's tabulated quadrupole moment Q of +231 mb (Stone, IAEA, INDC(NDS)-0833, 2021).", "The isomer shift is against Ru metal, from the density at the nucleus by a straight line that is fitted to the measured shifts of 11 sites. Four of those are complex ions, which we calculated in salts of our own choice. We haven't compared this nucleus's calculated couplings with measured ones."], "values": {"sites": {"Ru": {"isomer_shift_mm_per_s": -0.12, "quadrupole_coupling_mm_per_s": 0.83, "Vzz_1e21_V_per_m2": 10.7, "asymmetry": 0, "Vzz_axis": "along ⟨111⟩"}}}, "structure": {"cell": {"a": 6.289}, "sites": [["La", "4a", 0.1173, 0.1173, 0.1173], ["Ru", "4a", 0.4216, 0.4216, 0.4216], ["P", "4a", 0.8352, 0.8352, 0.8352]], "relaxed_in": "r²SCAN", "starting_structure": "a calculated one from the Alexandria database"}, "ground_state": {"method": "r²SCAN", "program": "dft", "energy_above_hull_meV_per_atom": 109, "magnetic_order": "none"}, "notes_on_the_results": {"notes": ["By Löwdin's projections, Ru's d orbitals hold 7.56 electrons, and dxy + dx²−y² − (dxz + dyz)/2 − dz² is −0.35, with z along the axis of Vzz. These counts move charge from anions to cations, so they compare only between sites with like neighbours, and to about 0.03 electron. A positive imbalance makes Vzz more positive, but uneven p orbitals, which aren't counted, often outweigh it."]}, "run_times": {"this_property": ["r²SCAN single point with electric field gradients, 2 runs (12 atoms): 27 s (432 k-points) and 35 s (686 k-points) on 4 vCPUs (AMD EPYC).", "r²SCAN single point (12 atoms, 432 k-points): 35 s on 4 vCPUs (AMD EPYC).", "Together these used 6.5 vCPU-minutes."]}}